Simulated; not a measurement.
{"formula": "CoRh6Pt2", "space_group": "C2/m", "property": "electric field gradients and quadrupole couplings", "method": {"name": "r²SCAN", "program": "dft", "known_error": "These runs use the DFT code's usual PAW data, as the ground state did."}, "notes": ["The gradients are for atoms at rest. Vzz is the tensor's principal value of largest size. A coupling is the size of eQVzz/h, for the isotope's tabulated quadrupole moment Q (Stone, IAEA, INDC(NDS)-0833, 2021). A site's number counts its element's sites in the structure's order.", "Spin–orbit coupling is left out, which can move the gradients at and beside Pt. In our tests it moved some heavy elements' by next to nothing, and Bi's in Bi₂Se₃ by over half.", "We haven't compared a gradient at Pt with measurement, so the known error doesn't cover it.", "The gradients are those of the magnetic state, whose order, uneven filling of the orbitals or slight distortion can give a site a gradient or an asymmetry that the structure's symmetry forbids. Where it makes a site's atoms differ, the largest is given. An NQR line leaves out the hyperfine field of that order, which would split it.", "The remaining notes are on the crystal's structure and ground state.", "r²SCAN puts the magnetic metals Cr, Fe and Co too low in energy beside many of their compounds, so one that has been made can seem unstable, most of all where that element is among its competing phases.", "r²SCAN can give a metal moments that are too large, or that the real one lacks, and can choose the wrong order."], "caution": "Some of these results are doubtful; see the notes after them.", "values": {"sites": {"Co": {"Vzz_1e21_V_per_m2": 2.77, "asymmetry": 0.43, "isotope": "59Co", "quadrupole_coupling_size_MHz": 28.2, "highest_NQR_line_MHz": 5.92}, "Rh1": {"Vzz_1e21_V_per_m2": 0.63, "asymmetry": 0.95}, "Rh2": {"Vzz_1e21_V_per_m2": 0.98, "asymmetry": 0.57}, "Rh3": {"Vzz_1e21_V_per_m2": 0.93, "asymmetry": 0.4}, "Pt": {"Vzz_1e21_V_per_m2": -3.06, "asymmetry": 0.51, "Vzz_axis": "along a"}}}, "structure": {"cell": {"a": 8.525, "b": 3.809, "c": 8.1, "beta": 108.5}, "sites": [["Co", "2a", 0, 0, 0], ["Rh", "4i", 0.0024, 0, 0.6776], ["Rh", "4i", 0.3315, 0, 0.1055], ["Rh", "4i", 0.3407, 0, 0.7877], ["Pt", "4i", 0.3337, 0, 0.4421]], "relaxed_in": "r²SCAN", "starting_structure": "a calculated one from the Alexandria database"}, "ground_state": {"method": "r²SCAN", "program": "dft", "energy_above_hull_meV_per_atom": 40, "magnetic_order": "antiferromagnetic"}, "notes_on_the_results": {"notes": ["By Löwdin's projections in the DFT code, Pt's d orbitals hold 8.89 electrons, and dxy + dx²−y² − (dxz + dyz)/2 − dz² is +0.01, with z along the axis of Vzz. These counts move charge from anions to cations, so they compare only between sites with like neighbours, and to about 0.03 electron. A positive imbalance makes Vzz more positive, but uneven p orbitals, which aren't counted, often outweigh it.", "The gradient at Pt is what is left of large parts that cancel.", "At Co, Rh1, Rh2 and Rh3, a coarser mesh of k-points may change the gradient by up to a quarter, or by 0.04 × 10²¹ V/m² where it is small.", "Where the asymmetry is near 1, Vzz's sign and axis say little."]}, "run_times": {"this_property": ["r²SCAN single point with electric field gradients (18 atoms, 784 k-points, spin-polarised): 5.8 min on 16 vCPUs (Intel Xeon).", "r²SCAN single point with electric field gradients on a coarser k-mesh as a check (18 atoms, 400 k-points, spin-polarised): 82 s on 16 vCPUs (Intel Xeon).", "r²SCAN single point (18 atoms, 400 k-points, spin-polarised): 2.8 min on 16 vCPUs (Intel Xeon).", "Together these used 2.7 vCPU-hours."]}}